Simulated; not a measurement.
{"series": "Loss of nPr from B(nPr)Z2 as a radical, in the gas", "what_changes": "the ligand Z, which stays", "about": "These values are gathered from the members' own records, and the series may have further members that aren't given here. A pair of members is compared in the methods that have both. The methods disagree on it if two put it in opposite orders, each by more than any stated margin, and it's otherwise too close to tell if one is within that margin. Signs are counted likewise. A percentage is null where the mean size is within the margin. Agreement between methods doesn't show that they're right.", "quantities": [{"quantity": "the reaction's enthalpy at 298 K, in kJ/mol", "methods_and_checks": ["Single points, in Gaussian bases, on PBE0-D3(BJ) structures, with shared vibrational and spin–orbit terms. CCSD(T) is in a triple-zeta basis, with MP2's correction to quadruple zeta. A member may never have been made. The check that follows covers only the members that are marked as within it. On 36 measured main-group bond enthalpies (nearly all to H, halogens or alkyls, and none of them to Ga or In), ωB97M-V is off by a mean of 10 kJ/mol (3.1%), and passes the marks that were set beforehand."], "members": [{"member": "BH2(nPr) (Z = H)", "ωB97M-V": 436.5, "PBE0-D3(BJ)": 419.7, "r²SCAN-D4": 399.6, "ωB97M(2)": 433.8, "CCSD(T)": 424.5}, {"member": "BMe2(nPr) (Z = Me)", "ωB97M-V": 425.6, "PBE0-D3(BJ)": 404.3, "r²SCAN-D4": 383.8, "ωB97M(2)": 425.4, "CCSD(T)": 418.5}, {"member": "B(nPr)3 (Z = nPr, propyl)", "ωB97M-V": 421.6, "PBE0-D3(BJ)": 397.5, "r²SCAN-D4": 377.4, "ωB97M(2)": 419.3, "CCSD(T)": 413.4}, {"member": "B(nPr)Cl2 (Z = Cl)", "ωB97M-V": 439.4, "PBE0-D3(BJ)": 417.3, "r²SCAN-D4": 394.3, "ωB97M(2)": 438.3, "CCSD(T)": 428.9}], "agreement": {"margin": 4.0, "all methods": {"on_each_member's_sign": {"agree": 4, "disagree": 0}, "on_each_pair's_order": {"agree": 4, "disagree": 1, "too_close_to_tell": 1}}, "PBE0-D3(BJ) against ωB97M-V": {"on_each_member's_sign": {"agree": 4, "disagree": 0}, "on_each_pair's_order": {"agree": 4, "disagree": 0, "too_close_to_tell": 2}, "mean_difference": -21.1, "mean_absolute_difference_as_percent_of_the_mean_size": 4.9, "mean_absolute_difference_in_changes_between_members_as_percent_of_their_mean_size": 35.3}, "r²SCAN-D4 against ωB97M-V": {"on_each_member's_sign": {"agree": 4, "disagree": 0}, "on_each_pair's_order": {"agree": 4, "disagree": 0, "too_close_to_tell": 2}, "mean_difference": -42.0, "mean_absolute_difference_as_percent_of_the_mean_size": 9.7, "mean_absolute_difference_in_changes_between_members_as_percent_of_their_mean_size": 42.0}, "ωB97M(2) against ωB97M-V": {"on_each_member's_sign": {"agree": 4, "disagree": 0}, "on_each_pair's_order": {"agree": 4, "disagree": 0, "too_close_to_tell": 2}, "mean_difference": -1.58, "mean_absolute_difference_as_percent_of_the_mean_size": 0.4, "mean_absolute_difference_in_changes_between_members_as_percent_of_their_mean_size": 13.5}, "CCSD(T) against ωB97M-V": {"on_each_member's_sign": {"agree": 4, "disagree": 0}, "on_each_pair's_order": {"agree": 4, "disagree": 0, "too_close_to_tell": 2}, "mean_difference": -9.45, "mean_absolute_difference_as_percent_of_the_mean_size": 2.2, "mean_absolute_difference_in_changes_between_members_as_percent_of_their_mean_size": 26.4}}}, {"quantity": "the length of the bond that breaks, in Å", "methods_and_checks": ["Relaxed in PBE0-D3(BJ), in the DFT code. On 33 measured gas-phase bond lengths, PBE0-D3(BJ) is off by a mean of 0.009 Å (0.5%), and passes the marks that were set beforehand."], "members": [{"member": "BH2(nPr) (Z = H)", "PBE0-D3(BJ)": 1.548}, {"member": "BMe2(nPr) (Z = Me)", "PBE0-D3(BJ)": 1.571}, {"member": "B(nPr)3 (Z = nPr, propyl)", "PBE0-D3(BJ)": 1.575}, {"member": "B(nPr)Cl2 (Z = Cl)", "PBE0-D3(BJ)": 1.555}]}]}